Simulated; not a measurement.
{"property": "core-level binding energies and their shifts (XPS)", "surface": "bare Nb(110)", "species": "The face's own top atoms, with nothing added.", "structure_from": "r²SCAN+rVV10 in our DFT code relaxed it.", "series": ["Core levels of the close-packed faces of bare metals, changing the metal"], "slab": "The slab was cut from the bulk crystal, with 4 atomic layers. The lowest 2 are held at the bulk's places. Here its cell has 64 Nb in all, on 1.23 nm².", "definition": "A binding energy is the energy that takes one electron out of that atom's core shell, with the other electrons relaxed and the nuclei held, as in the main line of an X-ray photoelectron spectrum (XPS). It counts from the Fermi level. For a shift from a gas, the clean face's work function is added. A shift is this line less the other, so that a positive one is a higher binding energy. Its initial-state part is the change in the depth of the shell's Kohn–Sham level without a hole, and its final-state part is the rest, which is negative where the hole is better screened. Satellites, multiplets and vibrations are left out.", "method": "Plane-wave PAW DFT in VASP 6.6.1, in r²SCAN, RPBE and PBEsol, all on that one structure, with a cutoff of 450 eV, real-space projectors, Gaussian smearing of 0.15 eV, a Γ-centred 3×3 mesh, and the Coulomb kernel cut off across the vacuum. The PAW file is Nb_sv. Each energy is the difference of two self-consistent total energies, with and without the hole (ΔSCF). The hole is spherical and has no spin, and the rest of the core is frozen. The runs have no spin. The electron goes to the Fermi level. Our own classical correction, for a charge and its mirror image with the calculated dipole, takes out the repulsion of the hole's periodic images. Charges are Bader's, from critic2, and count the hole's own. They're only a rough guide to a shift, since a hole makes its atom's basin swell, and the border between two atoms of one element moves easily. A bond here is a distance within about 0.4 Å of the sum of two covalent radii.", "scale": "The calculation gives only differences, so each functional is made to match one measured line of each element, which no shift depends on: Nb 3d5/2 at 202.3 eV from the Fermi level in niobium (as given by the X-Ray Data Booklet).", "known_errors": "Our lab check was on faces of metals, clean and with atoms or small molecules. r²SCAN missed 19 measured shifts of the substrate's own top atoms by 0.07 eV on average, or 20% of their mean size (RPBE by 0.06 eV and PBEsol by 0.06 eV), and by 0.1 at most, and had the right sign in 15 of the 15 of 0.2 eV or more. It missed 34 binding energies by 0.20 eV on average, or 0.05% (RPBE by 0.26 eV and PBEsol by 0.27 eV), and by 0.7 at most. In a change of those from one species or surface to another it missed by 0.29 eV, or 23% of the changes' mean size. That met our own marks. It had no case like this one, with such a species on this sort of substrate, so these values' errors may be larger. On the molecules by which we chose the PAW files, r²SCAN's shifts differed on average from those of all-electron PySCF, whose whole core relaxes, by 0.12 eV for Nb (5%; 2 molecules; 0.08 eV in the final-state part alone). In tests on Al, Cu or Ru, a line moved by 0.02 eV on average and 0.07 at most with the holes twice as far apart, at the same coverage (6 holes, in PBEsol); by 0.01 eV on average and 0.02 at most with a finer k-mesh (6 holes, in PBEsol); by 0.04 eV on average and 0.14 at most with a cutoff of 600 eV and exact projectors (6 holes, in r²SCAN). At the top of a tall species the holes' distance moved one by 0.11 eV. No thicker slab of a metal was tested. A line also depends on its structure: bonds 0.02 Å shorter moved one molecule's Hf 4f by 0.22 eV.", "substrate": {"about": "Its own lines are of a hole in a supercell of 64 atoms of the bulk crystal, at the slab's calculated lattice. The scales' crystals have lattices of their own, so even a pure metal's line can differ a little from the one that sets its scale.", "binding_energy_eV": {"Nb 3d5/2": {"r²SCAN": 202.26, "RPBE": 202.27, "PBEsol": 202.27}}, "clean_face's_work_function_eV": {"r²SCAN": 4.56, "RPBE": 4.36, "PBEsol": 4.61}}, "lines": [{"line": "Nb 3d5/2", "atom": "Nb1", "which_is": "Nb bonded to 10 Nb", "atoms_like_it_with_itself": 16, "bond_lengths_ang": {"Nb": "2.78 to 3.29"}, "height_over_the_clean_face's_outermost_heavy_atom_ang": 0.0, "binding_energy_eV": {"r²SCAN": 202.59, "RPBE": 202.56, "PBEsol": 202.57}, "shifts": [{"from": "the substrate's own line", "eV": {"r²SCAN": 0.33, "RPBE": 0.29, "PBEsol": 0.3}, "initial-state_part_in_r²SCAN_eV": 0.45, "final-state_part_in_r²SCAN_eV": -0.12}], "in_r²SCAN": {"bader_charge_without_and_with_the_hole_e": [-0.1, -0.64], "correction_for_the_hole's_images_already_included_eV": 0.0}}, {"line": "Nb 3d5/2", "atom": "Nb2", "which_is": "Nb bonded to 14 Nb", "atoms_like_it_with_itself": 16, "bond_lengths_ang": {"Nb": "2.78 to 3.30"}, "height_over_the_clean_face's_outermost_heavy_atom_ang": -2.2, "binding_energy_eV": {"r²SCAN": 202.35, "RPBE": 202.35, "PBEsol": 202.35}, "shifts": [{"from": "the substrate's own line", "eV": {"r²SCAN": 0.08, "RPBE": 0.08, "PBEsol": 0.08}, "initial-state_part_in_r²SCAN_eV": 0.02, "final-state_part_in_r²SCAN_eV": 0.06}], "in_r²SCAN": {"bader_charge_without_and_with_the_hole_e": [0.1, -0.59], "correction_for_the_hole's_images_already_included_eV": 0.0}}], "agreement_of_the_functionals": {"shifts_whose_sign_they_agree_on": 1, "shifts_whose_sign_they_disagree_on": 0, "other_shifts_within_0.1_eV_of_zero_in_one_or_more": 1, "their_mean_span": "0.02 eV, or 9% of the shifts' mean size"}, "structure": {"about": "In Å, with z along the outward normal. The atoms with lines are numbered, and the slab's nearest atoms follow.", "cell_ang": [[11.411, 0.0, 0.0], [-3.804, 10.758, 0.0], [0.0, 0.0, 17.0]], "atoms": ["Nb1 0.00 0.00 0.00", "Nb2 0.00 4.04 -2.24", "Nb -0.95 -1.34 -2.24", "Nb 0.95 1.35 -2.24", "Nb -0.95 2.69 0.00", "Nb 0.95 5.38 0.00", "Nb -2.85 4.04 -2.24", "Nb -0.95 6.73 -2.24", "Nb 2.85 4.04 -2.23", "Nb 0.95 -2.69 0.00", "Nb 2.85 0.01 0.00", "Nb -0.95 2.69 -4.57", "Nb 0.95 5.38 -4.57", "Nb -2.86 0.00 0.00", "Nb -1.90 1.35 -2.24", "Nb 1.90 -1.34 -2.24", "Nb -1.90 5.38 0.00", "Nb 1.90 2.69 0.00", "Nb 1.90 6.73 -2.23", "Nb -1.90 -2.69 0.00", "Nb -1.90 5.38 -4.57", "Nb 1.90 2.69 -4.57"]}, "run_times": ["the ground state of a slab in VASP, in PBEsol and then RPBE and then r²SCAN (64 atoms): 2,293 s on 16 vCPUs (AMD EPYC).", "a core hole of a slab in VASP, in PBEsol and then RPBE and then r²SCAN, 2 runs (64 atoms): 2,149 to 3,015 s each on 16 vCPUs (AMD EPYC).", "the ground state of a crystal in VASP, in PBEsol and then RPBE and then r²SCAN (64 atoms): 5,640 s on 16 vCPUs (AMD EPYC).", "a core hole of a crystal in VASP, in PBEsol and then RPBE and then r²SCAN (64 atoms): 4,736 s on 16 vCPUs (AMD EPYC)."]}